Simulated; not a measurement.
{"series": "β-Hydride elimination from iPr in M(iPr)4, in the gas", "what_changes": "the central atom, M", "about": "These values are gathered from the members' own records, and the series may have further members that aren't given here. A pair of members is compared in the methods that have both. The methods disagree on it if two put it in opposite orders, each by more than any stated margin, and it's otherwise too close to tell if one is within that margin. Signs are counted likewise. A percentage is null where the mean size is within the margin. Agreement between methods doesn't show that they're right.", "quantities": [{"quantity": "the reaction's enthalpy at 298 K, in kJ/mol", "methods_and_checks": ["Single points, in Gaussian bases, on PBE0-D3(BJ) structures, with shared vibrational and spin–orbit terms. CCSD(T) is in a triple-zeta basis, with MP2's correction to quadruple zeta. A member may never have been made. The check that follows covers only the members that are marked as within it. On 16 measured enthalpies of reductive elimination (of H2, CH4, SiH4 or a halogen, mostly from groups 13 and 14), ωB97M-V is off by a mean of 11 kJ/mol (3.7%), and passes the marks that were set beforehand."], "members": [{"member": "Ti(iPr)4", "ωB97M-V": 113.3, "PBE0-D3(BJ)": 128.5, "r²SCAN-D4": 121.9, "ωB97M(2)": 118.7, "CCSD(T)": 117.8}, {"member": "Zr(iPr)4", "ωB97M-V": 99.0, "PBE0-D3(BJ)": 110.4, "r²SCAN-D4": 103.1, "ωB97M(2)": 99.2, "CCSD(T)": 99.7}, {"member": "Hf(iPr)4", "ωB97M-V": 108.2, "PBE0-D3(BJ)": 118.9, "r²SCAN-D4": 110.4, "ωB97M(2)": 111.5, "CCSD(T)": 109.0}, {"member": "V(iPr)4", "ωB97M-V": 109.7, "PBE0-D3(BJ)": 124.8, "r²SCAN-D4": 115.6, "ωB97M(2)": 111.6}, {"member": "Si(iPr)4", "ωB97M-V": 106.2, "PBE0-D3(BJ)": 113.8, "r²SCAN-D4": 103.4, "ωB97M(2)": 104.6, "CCSD(T)": 102.2}, {"member": "Ge(iPr)4", "ωB97M-V": 96.5, "PBE0-D3(BJ)": 104.4, "r²SCAN-D4": 93.8, "ωB97M(2)": 97.5, "CCSD(T)": 96.3}, {"member": "Sn(iPr)4", "ωB97M-V": 91.8, "PBE0-D3(BJ)": 101.0, "r²SCAN-D4": 90.6, "ωB97M(2)": 94.1, "CCSD(T)": 93.6}], "agreement": {"margin": 4.0, "all methods": {"on_each_member's_sign": {"agree": 7, "disagree": 0}, "on_each_pair's_order": {"agree": 14, "disagree": 0, "too_close_to_tell": 7}}, "PBE0-D3(BJ) against ωB97M-V": {"on_each_member's_sign": {"agree": 7, "disagree": 0}, "on_each_pair's_order": {"agree": 14, "disagree": 0, "too_close_to_tell": 7}, "mean_difference": 11.0, "mean_absolute_difference_as_percent_of_the_mean_size": 10.6, "mean_absolute_difference_in_changes_between_members_as_percent_of_their_mean_size": 39.4}, "r²SCAN-D4 against ωB97M-V": {"on_each_member's_sign": {"agree": 7, "disagree": 0}, "on_each_pair's_order": {"agree": 14, "disagree": 0, "too_close_to_tell": 7}, "mean_difference": 2.01, "mean_absolute_difference_as_percent_of_the_mean_size": 3.8, "mean_absolute_difference_in_changes_between_members_as_percent_of_their_mean_size": 56.6}, "ωB97M(2) against ωB97M-V": {"on_each_member's_sign": {"agree": 7, "disagree": 0}, "on_each_pair's_order": {"agree": 15, "disagree": 0, "too_close_to_tell": 6}, "mean_difference": 1.79, "mean_absolute_difference_as_percent_of_the_mean_size": 2.2, "mean_absolute_difference_in_changes_between_members_as_percent_of_their_mean_size": 28.5}, "CCSD(T) against ωB97M-V": {"on_each_member's_sign": {"agree": 6, "disagree": 0}, "on_each_pair's_order": {"agree": 11, "disagree": 0, "too_close_to_tell": 4}, "mean_difference": 0.6, "mean_absolute_difference_as_percent_of_the_mean_size": 2.0, "mean_absolute_difference_in_changes_between_members_as_percent_of_their_mean_size": 32.4}}}, {"quantity": "the saddle point's enthalpy over the separate reactants at 298 K, in kJ/mol", "methods_and_checks": ["Single points, in Gaussian bases, on PBE0-D3(BJ) structures, with shared vibrational and spin–orbit terms. CCSD(T) is in a triple-zeta basis, with MP2's correction to quadruple zeta. A member may never have been made. The check that follows covers only the members that are marked as within it. A check on 9 measured activation energies (of β-hydride elimination from alkyls of B, Al and Ga, and of the decay of SiH4, Si2H6 and GeH4) missed its marks, as only 5 gave a saddle in PBE0. With ωB97M-V added for such saddles, 9 of the same cases give one, and ωB97M-V is off by a mean of 10 kJ/mol (6.3%), and most on Si2H6, whose saddle lies under its products. Its changes between like molecules are 83% off, and too few are clear for a verdict."], "members": [{"member": "Ti(iPr)4", "ωB97M-V": 114.1, "PBE0-D3(BJ)": 122.5, "r²SCAN-D4": 119.3, "ωB97M(2)": 114.4, "CCSD(T)": 112.6}, {"member": "Zr(iPr)4", "note": "PBE0-D3(BJ) gave no saddle here that could be followed down to both sides, so for this barrier the structures and vibrations of the saddle and the reactants are ωB97M-V's. In enthalpy the saddle lies below the separate products, so parting those takes more than this barrier.", "ωB97M-V": 97.2, "PBE0-D3(BJ)": 105.6, "r²SCAN-D4": 96.9, "ωB97M(2)": 98.3, "CCSD(T)": 99.1}, {"member": "Hf(iPr)4", "note": "In enthalpy the saddle lies below the separate products, so parting those takes more than this barrier.", "ωB97M-V": 107.9, "PBE0-D3(BJ)": 112.9, "r²SCAN-D4": 104.2, "ωB97M(2)": 108.0, "CCSD(T)": 108.0}, {"member": "Si(iPr)4", "ωB97M-V": 361.3, "PBE0-D3(BJ)": 351.4, "r²SCAN-D4": 342.3, "ωB97M(2)": 366.5, "CCSD(T)": 365.5}, {"member": "Ge(iPr)4", "ωB97M-V": 380.4, "PBE0-D3(BJ)": 368.6, "r²SCAN-D4": 355.0, "ωB97M(2)": 385.5, "CCSD(T)": 383.6}, {"member": "Sn(iPr)4", "ωB97M-V": 312.5, "PBE0-D3(BJ)": 302.6, "r²SCAN-D4": 284.6, "ωB97M(2)": 317.1, "CCSD(T)": 314.1}], "agreement": {"margin": 4.0, "all methods": {"on_each_member's_sign": {"agree": 6, "disagree": 0}, "on_each_pair's_order": {"agree": 15, "disagree": 0}}, "PBE0-D3(BJ) against ωB97M-V": {"on_each_member's_sign": {"agree": 6, "disagree": 0}, "on_each_pair's_order": {"agree": 15, "disagree": 0}, "mean_difference": -1.63, "mean_absolute_difference_as_percent_of_the_mean_size": 3.9, "mean_absolute_difference_in_changes_between_members_as_percent_of_their_mean_size": 7.2}, "r²SCAN-D4 against ωB97M-V": {"on_each_member's_sign": {"agree": 6, "disagree": 0}, "on_each_pair's_order": {"agree": 15, "disagree": 0}, "mean_difference": -11.8, "mean_absolute_difference_as_percent_of_the_mean_size": 5.9, "mean_absolute_difference_in_changes_between_members_as_percent_of_their_mean_size": 10.8}, "ωB97M(2) against ωB97M-V": {"on_each_member's_sign": {"agree": 6, "disagree": 0}, "on_each_pair's_order": {"agree": 15, "disagree": 0}, "mean_difference": 2.73, "mean_absolute_difference_as_percent_of_the_mean_size": 1.2, "mean_absolute_difference_in_changes_between_members_as_percent_of_their_mean_size": 1.8}, "CCSD(T) against ωB97M-V": {"on_each_member's_sign": {"agree": 6, "disagree": 0}, "on_each_pair's_order": {"agree": 15, "disagree": 0}, "mean_difference": 1.58, "mean_absolute_difference_as_percent_of_the_mean_size": 0.9, "mean_absolute_difference_in_changes_between_members_as_percent_of_their_mean_size": 1.6}}}]}